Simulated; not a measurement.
{"formula": "Ca2PtCu3Ge4", "space_group": "P-4m2", "property": "electric field gradients and quadrupole couplings", "method": {"name": "r²SCAN", "program": "our DFT code", "known_error": "In our tests on 74 crystals, 83 quadrupole couplings of various elements lay typically 10% from the measured ones, and within 25% four times in five, though small ones can be far off."}, "notes": ["The gradients are for atoms at rest. Vzz is the tensor's principal value of largest size. A coupling is the size of eQVzz/h, for the isotope's tabulated quadrupole moment Q (Stone, IAEA, INDC(NDS)-0833, 2021). A site's number counts its element's sites in the structure's order. The gradients are calculated with harder PAW data than usual, which can change the gradients at elements other than Pt by about a tenth.", "Spin–orbit coupling is left out, which can move the gradients at and beside Pt. In our tests it moved some heavy elements' by next to nothing, and Bi's in Bi₂Se₃ by over half.", "The gradient at Pt is what is left of large parts that cancel. In our repeats of gradients over 0.3 × 10²¹ V/m² that passed our other checks, our DFT code's and VASP's sizes differed by over a quarter at 3 of 36 sites of Pd and 12 of 55 of Pt."], "caution": "Some of these results are doubtful; see the notes after them.", "values": {"sites": {"Ca": {"Vzz_1e21_V_per_m2": 0.38, "asymmetry": 0.94, "isotope": "43Ca", "quadrupole_coupling_size_MHz": 0.373, "highest_NQR_line_MHz": 0.072}, "Cu1": {"Vzz_1e21_V_per_m2": 1.31, "asymmetry": 0.0, "isotope": "63Cu", "quadrupole_coupling_size_MHz": 6.96, "highest_NQR_line_MHz": 3.48}, "Cu2": {"Vzz_1e21_V_per_m2": -0.58, "asymmetry": 0.19, "isotope": "63Cu", "quadrupole_coupling_size_MHz": 3.09, "highest_NQR_line_MHz": 1.56}, "Ge1": {"Vzz_1e21_V_per_m2": -10.4, "asymmetry": 0.0, "isotope": "73Ge", "quadrupole_coupling_size_MHz": 49.3, "highest_NQR_line_MHz": 8.21}, "Ge2": {"Vzz_1e21_V_per_m2": -10.3, "asymmetry": 0.0, "isotope": "73Ge", "quadrupole_coupling_size_MHz": 48.9, "highest_NQR_line_MHz": 8.15}, "Ge3": {"Vzz_1e21_V_per_m2": 0.89, "asymmetry": 0.42, "isotope": "73Ge", "quadrupole_coupling_size_MHz": 4.23, "highest_NQR_line_MHz": 0.694}}}, "structure": {"cell": {"a": 4.188, "c": 10.069}, "sites": [["Ca", "2g", 0, 0.5, 0.25], ["Pt", "1a", 0, 0, 0], ["Cu", "1b", 0.5, 0.5, 0], ["Cu", "2g", 0, 0.5, 0.6302], ["Ge", "1c", 0.5, 0.5, 0.5], ["Ge", "1d", 0, 0, 0.5], ["Ge", "2g", 0, 0.5, 0.867]], "relaxed_in": "r²SCAN", "starting_structure": "a calculated one from the Alexandria database"}, "ground_state": {"method": "r²SCAN", "program": "our DFT code", "energy_above_hull_meV_per_atom": 46, "magnetic_order": "none"}, "notes_on_the_results": {"notes": ["At Pt, a coarser mesh of k-points changes the gradient by 18%.", "By Löwdin's projections, Pt's d orbitals hold 9.01 electrons, and dxy + dx²−y² − (dxz + dyz)/2 − dz² is −0.01, with z along the axis of Vzz. These counts move charge from anions to cations, so they compare only between sites with like neighbours, and to about 0.03 electron. A positive imbalance makes Vzz more positive, but uneven p orbitals, which aren't counted, often outweigh it.", "At Ca, Cu1, Cu2, Ge1, Ge2 and Ge3, a coarser mesh of k-points may change the gradient by up to a quarter, or by 0.04 × 10²¹ V/m² where it is small.", "Where the asymmetry is near 1, Vzz's sign and axis say little."]}, "run_times": {"this_property": ["Our DFT code, r²SCAN single point with electric field gradients (10 atoms, 2,250 k-points, 800 eV cutoff): 97 s on 16 vCPUs (AMD EPYC).", "Our DFT code, r²SCAN single point with electric field gradients (10 atoms, 1,024 k-points, 800 eV cutoff): 2.4 min on 4 vCPUs (AMD EPYC).", "Our DFT code, r²SCAN single point (10 atoms, 486 k-points): 49 s on 4 vCPUs (AMD EPYC).", "Together these used 39 vCPU-minutes."]}}